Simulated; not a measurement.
{"formula": "HgGa4P4Se", "space_group": "R3m", "property": "point defect", "of": {"defect": "Si on Ga's site", "site": ["Ga", "3a", 0, 0, 0.795]}, "method": {"name": "r²SCAN supercell at one k-point, searched from several starting structures in PBEsol, corrected for its size, and set against HSE06's band edges", "program": "VASP 6.6.1, with our DFT code for the band edges and the permittivity, and pydefect 0.10.1 for the correction"}, "notes": ["Only the nearest neighbours are listed, so longer bonds may be left out.", "The remaining notes are on the crystal's structure and ground state.", "With spin–orbit coupling a gap in r²SCAN is usually too narrow, so it needn't be nearer the real one than the gap without."], "caution": "The crystal's structure or ground state is in some doubt; see the notes after the results.", "structure": {"cell": {"a": 3.904, "c": 49.27}, "sites": [["Hg", "3a", 0, 0, 0], ["Ga", "3a", 0, 0, 0.1919], ["Ga", "3a", 0, 0, 0.398], ["Ga", "3a", 0, 0, 0.5885], ["Ga", "3a", 0, 0, 0.795], ["P", "3a", 0, 0, 0.0494], ["P", "3a", 0, 0, 0.2399], ["P", "3a", 0, 0, 0.4461], ["P", "3a", 0, 0, 0.843], ["Se", "3a", 0, 0, 0.6374]], "relaxed_in": "r²SCAN", "starting_structure": "a calculated one, made by putting other elements into a structure from the Materials Project or the Crystallography Open Database and relaxing it with the learned potential PET-OMat"}, "values": {"host_band_gap_eV": 1.63, "stable_charges": [1, 0], "transition_levels": [{"charges": "+1/0", "above_valence_band_eV": 1.62, "below_conduction_band_eV": 0.01, "kind": "shallow donor"}], "formation_energy_with_fermi_level_at_valence_band_top_eV": {"+1": -0.32, "0": 1.3, "-1": 3.35}, "formation_energy_with_fermi_level_in_mid_gap_eV": 0.5, "growth_for_these_energies": {"favours_the_defect": "most", "chemical_potentials_from_elements_at_0_K_eV": {"Si": -0.46, "Ga": -1.04}, "in_equilibrium_with": ["the phases into which the crystal would decompose, in its place", "elemental Hg", "solid HgGa₂Se₄ from the Materials Project", "solid SiSe₂ from the Materials Project"]}}, "ground_state": {"method": "r²SCAN", "program": "our DFT code", "energy_above_hull_meV_per_atom": 29, "magnetic_order": "none"}, "notes_on_the_results": {"notes": ["Charges from +1 to −1 were calculated, in a supercell of 70 atoms whose images lie 10.3 Å apart. There, at one mean-value k-point, away from Γ, VASP relaxed 14 defect structures with PBEsol, and then, with r²SCAN, the best at each charge that the defect held. A relaxation stops, often at its first step in the second functional, once it is predicted to gain under 4 meV more in the first or 8 meV in the second, and that gain is counted. One that runs out of steps may have up to 50 meV left. The size correction (after Kumagai and Oba) uses a static permittivity of 12.9 to 14.5 by axis. Of three sites it is on the one that is lowest at a charge of +1, by 0.05 and 0.07 eV in PBEsol. Its other charges were started only there, and on another site its levels may differ. Of the four sites that Ga has, only three were calculated.", "Aligned by the mean electrostatic potential, HSE06's valence-band top lies 0.26 eV below r²SCAN's, and its conduction-band bottom 0.20 eV above r²SCAN's, whose gap is 1.18 eV with the supercell's settings. These values leave out spin–orbit coupling, which narrows the ground state's gap by 0.11 eV. Unless it is said below, a deep level stays put while those edges move, so its depth changes by that edge's shift.", "The level (+1/0) is shallow: no deeper state of its electron was found by a search that began in PBEsol, and a hydrogen-like model with a calculated band mass of 0.13 free-electron masses binds it by under 0.01 eV. No negative state was found to be stable in the gap (though the crossing (+1/−1) lies only 0.20 eV inside the conduction band).", "At a charge of +1, it has 4 P at 2.28 to 2.31 Å, where Ga had 4 P at 2.38 Å.", "At a charge of −1 it or the atoms near it can rearrange, but the best such structure that was found misses being stable by 0.42 eV where it comes nearest: it has 3 P at 2.30 Å, where Ga had 4 P at 2.38 Å (of which 1 P is now 3.48 Å away), and lies 1.2 Å off the site.", "These energies put the crystal 29 meV per atom above its competing phases of other formulas, which is within the functional's error, so it is taken as level with them, which narrows the chemical potentials' range or fixes them.", "With the Fermi level less than 0.32 eV above the valence-band top its energy is below zero, so it would form until it had pushed the Fermi level back.", "The remaining notes are on the crystal's structure and ground state.", "Without spin–orbit coupling, a narrow gap in r²SCAN of a compound of Sb, Te, Hg or Tl can be too wide as well as too narrow."], "on_the_method": {"known_error": "Twenty donors' levels were 0.15 eV from measured ones on average, but the seven deeper than 0.1 eV were 0.4 off and the worst 1.4; formation energies were 0.5 eV off for Schottky and Frenkel pairs, nearly all in halides, and a like calculation of neutral oxygen vacancies was 0.8 eV off."}}, "run_times": {"this_property": ["Our DFT code, r²SCAN single point (10 atoms, 49 k-points): 11 s on 4 vCPUs (AMD EPYC).", "Our DFT code, HSE06 single point with band energies (10 atoms, 100 k-points, bands at 2 k-points): 40 min on 16 vCPUs (AMD EPYC).", "Our DFT code, r²SCAN single point with band energies (10 atoms, 121 k-points, bands at 4 k-points): 13 s on 4 vCPUs (AMD EPYC).", "Our DFT code, r²SCAN DFPT Γ-point phonons, permittivity and Born charges with their ground state (10 atoms, 128 k-points, 1,024-point k-mesh for the density and further k-points of its own for the field's response): 2.3 min on 16 vCPUs (AMD EPYC).", "pydefect, finite-size charge corrections, 13 runs: 2 to 3 s each on 4 vCPUs (AMD EPYC), summing to 31 s.", "Its runs, timed or not, include those on the perfect crystal, and any on an element, but not those behind its hull of competing phases."]}}